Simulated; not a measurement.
{"formula": "Sn4GeTe4Se", "space_group": "R3m", "property": "Bader charges", "method": {"name": "r²SCAN+rVV10, with Bader's analysis of the density", "program": "our DFT code", "known_error": "In our tests on over 100 crystals, our DFT code's and VASP's mean charges of an element differed by 0.01 e in the median, and by about 0.3 e at most, in perchlorates, where our DFT code's match a calculation with all the electrons."}, "notes": ["Sites are numbered by element in the order of the structure's list, and are given only where an element's atoms differ by 0.05 e or more.", "A Bader charge is not an oxidation state: in a salt it's usually smaller, and in an alloy it also counts how the atoms share the space.", "Our own script averages the atoms' charges, and gives any maximum of the density on a bond between two like atoms of a non-metal or metalloid to those atoms.", "The values leave out spin–orbit coupling.", "The remaining notes are on the crystal's structure and ground state.", "The ground state's two gaps alone don't show whether spin–orbit coupling has inverted the bands.", "With spin–orbit coupling a gap in r²SCAN+rVV10 is usually too narrow, unless the bands are inverted, so it needn't be nearer the real one than the gap without."], "caution": "The crystal's structure or ground state is in some doubt; see the notes after the results.", "values": {"mean_charges_e": {"Sn": 0.71, "Ge": 0.51, "Te": -0.63, "Se": -0.82}, "charges_of_unlike_sites_e": {"Sn1": 0.66, "Sn2": 0.83, "Sn3": 0.67, "Sn4": 0.67, "Te1": -0.52, "Te2": -0.66, "Te3": -0.66, "Te4": -0.67}, "mean_basin_volumes_Å3": {"Sn": 25.6, "Ge": 21.1, "Te": 36.7, "Se": 29.7}}, "structure": {"cell": {"a": 4.357, "c": 54.724}, "sites": [["Sn", "3a", 0, 0, 0], ["Sn", "3a", 0, 0, 0.1933], ["Sn", "3a", 0, 0, 0.4033], ["Sn", "3a", 0, 0, 0.5966], ["Ge", "3a", 0, 0, 0.8021], ["Te", "3a", 0, 0, 0.1089], ["Te", "3a", 0, 0, 0.3023], ["Te", "3a", 0, 0, 0.7056], ["Te", "3a", 0, 0, 0.899], ["Se", "3a", 0, 0, 0.501]], "relaxed_in": "r²SCAN+rVV10", "starting_structure": "a calculated one from the Materials Project"}, "ground_state": {"method": "r²SCAN+rVV10", "program": "our DFT code", "energy_above_hull_meV_per_atom": 28, "magnetic_order": "none"}, "notes_on_the_results": {"notes": ["The remaining notes are on the crystal's structure and ground state.", "In r²SCAN+rVV10, a gap as narrow as this crystal's is often half the real one, or less."]}, "run_times": {"this_property": ["Our DFT code, r²SCAN+rVV10 single point with Bader charges (10 atoms, 169 k-points): 42 s on 4 vCPUs (AMD EPYC)."]}}